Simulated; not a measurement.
{"formula": "InSn2Se4", "space_group": "I-42d", "property": "lattice thermal conductivity", "of": {"temperature_K": 300}, "method": {"name": "the phonons' Boltzmann equation with three-phonon, four-phonon and isotope scattering but none by electrons, and wave-like tunnelling between branches, on forces from r²SCAN+rVV10", "program": "The DFT code, phono3py 4.13 and FourPhonon 1.3, with our own scripts for the force constants", "known_error": "In our test on six metals, against the lattice's part in published calculations that have the electrons' scattering, three came within 15% and three were about 2 to 4 times too high, and four carbides and nitrides that we checked for their high values were 4 to 9 times too high."}, "notes": ["The crystal is taken as perfectly ordered, and any mixing of its elements on one kind of site, as in a solid solution, would usually lower the conductivity, and greatly if their masses differ widely.", "The conductivity is a mean over directions, for the perfect lattice as it is at 0 K, whether or not that survives to this temperature.", "The force constants were fitted to the forces in 100 randomly displaced supercells, without the long-range forces of Born charges, which need a gap.", "The strongest bonds set the cubic forces' share, which says little of a loosely held atom.", "The carriers' medians are weighted by the heat that each mode carries, and that of the free path needn't be the product of the other two. These medians follow whichever modes still carry the heat, so more scattering can raise them.", "Branches are counted from the lowest at each wavevector.", "The phonons' mesh has 686 wavevectors, and a listed mode's share of the heat is that of all its equivalent wavevectors together. The modes nearest Γ also stand for the longer waves that the mesh misses, so their shares, and those of the lowest frequencies, depend on the mesh.", "Tunnelling between branches is in the conductivity, and is left out of the shares of the heat and of the medians.", "The heat capacity and the diffusivity too are the vibrations' alone.", "The supercells' electrons are smeared by 0.2 eV, which weakens any anomaly that comes from the Fermi surface.", "Wavevectors q are in the reciprocal axes of the conventional cell.", "The values leave out spin–orbit coupling."], "caution": "Some of these results are doubtful; see the notes after them.", "structure": {"cell": {"a": 9.883, "c": 8.018}, "sites": [["In", "4a", 0, 0, 0], ["Sn", "8d", 0.2725, 0.25, 0.125], ["Se", "16e", 0.0356, 0.2469, 0.8804]], "relaxed_in": "r²SCAN+rVV10", "starting_structure": "a calculated one from the Alexandria database"}, "values": {"conductivity_W_per_m_K": 0.66, "conductivity_by_axis_W_per_m_K": {"a": 0.68, "b": 0.68, "c": 0.63}, "isotopically_pure_conductivity_W_per_m_K": 0.66, "conductivity_in_100_nm_grains_W_per_m_K": 0.56, "conductivity_by_axis_within_one_100_nm_grain_W_per_m_K": {"a": 0.57, "b": 0.57, "c": 0.53}, "frequency_below_which_heat_is_carried_in_100_nm_grains_cm-1": {"50%": 28, "90%": 89}, "percent_of_heat_by_the_lowest_three_branches_in_100_nm_grains": 63, "lattice_thermal_diffusivity_mm2_per_s": 0.46, "isochoric_heat_capacity_MJ_per_m3_K": 1.44, "heat_carriers": {"median_free_path_nm": 16, "median_speed_km_per_s": 1.5, "median_lifetime_ps": 9.9, "percent_of_heat_capacity_that_carries_half_the_heat": 0.55}, "frequency_below_which_heat_is_carried_cm-1": {"50%": 23, "90%": 75}, "percent_of_heat_by_frequency_cm-1": {"0 to 20": 37, "20 to 40": 37, "40 to 60": 11, "60 to 80": 6, "80 to 100": 3, "100 to 120": 2, "over 120": 4}, "percent_of_heat_by_branch": {"1": 26, "2": 29, "3": 16, "4": 5, "5": 2, "6": 2, "7 to 42": 21}, "modes_that_carry_the_most_heat": [{"branch": 2, "at": "q = (1/7, 0, 0)", "equivalent_wavevectors": 4, "frequency_cm-1": 10, "speed_km_per_s": 2.0, "lifetime_ps": 70, "percent_of_heat": 5.7}, {"branch": 1, "at": "q = (1/7, 0, 1/7)", "equivalent_wavevectors": 8, "frequency_cm-1": 13, "speed_km_per_s": 1.8, "lifetime_ps": 32, "percent_of_heat": 4.2}, {"branch": 1, "at": "q = (1/7, 0, 0)", "equivalent_wavevectors": 4, "frequency_cm-1": 7, "speed_km_per_s": 1.5, "lifetime_ps": 74, "percent_of_heat": 3.5}, {"branch": 2, "at": "q = (1/7, 1/7, 1/7)", "equivalent_wavevectors": 8, "frequency_cm-1": 16, "speed_km_per_s": 1.7, "lifetime_ps": 29, "percent_of_heat": 3.1}, {"branch": 3, "at": "q = (1/7, 0, 1/7)", "equivalent_wavevectors": 8, "frequency_cm-1": 23, "speed_km_per_s": 2.7, "lifetime_ps": 9.9, "percent_of_heat": 3.0}, {"branch": 3, "at": "q = (1/7, 0, 0)", "equivalent_wavevectors": 4, "frequency_cm-1": 17, "speed_km_per_s": 3.2, "lifetime_ps": 13, "percent_of_heat": 2.9}, {"branch": 2, "at": "q = (1/7, 0, 1/7)", "equivalent_wavevectors": 8, "frequency_cm-1": 14, "speed_km_per_s": 1.7, "lifetime_ps": 23, "percent_of_heat": 2.8}, {"branch": 3, "at": "q = (0, 0, 1/7)", "equivalent_wavevectors": 2, "frequency_cm-1": 18, "speed_km_per_s": 2.9, "lifetime_ps": 24, "percent_of_heat": 2.7}], "heat_capacity_weighted_anharmonic_linewidth_percent_of_frequency": 4.7, "cubic_forces_at_classical_thermal_displacements_percent_of_harmonic": 24, "four_phonon_percent_of_heat_carrying_phonons_scattering": 8, "tunnelling_percent_of_conductivity": 27}, "ground_state": {"method": "r²SCAN+rVV10", "program": "dft", "energy_above_hull_meV_per_atom": 71, "magnetic_order": "none"}, "notes_on_the_results": {"notes": ["In r²SCAN+rVV10 the crystal has no gap, or one of under 0.1 eV. Heat that electrons carry, which is most of a good metal's, is left out, and so is their scattering of phonons. In our test, InAs, InSb and black phosphorus, whose calculated gaps are under 0.1 eV, came within 13% of their measured conductivities. Cu, TiC and θ-TaN came within 15% of the lattice's part in published calculations that have that scattering, but W was 4 times as high. Al was about 2 to 3.5 times as high as published even without it. TiN, HfN, TaC and NbC, which were checked for their high values, were 4 to 9 times as high as published lattice parts.", "The conductivity would be 6% higher without four-phonon scattering, and unchanged in the relaxation-time approximation.", "Our own correction for the longest sound waves, which phono3py's mesh samples poorly, gives 11% of the conductivity.", "The grains' walls are taken to scatter every phonon. The conductivity in grains includes 0.18 W/(m K) of tunnelling, which was calculated again with the walls' scattering added to the modes' widths. The values by axis within one grain include tunnelling.", "Tunnelling isn't calculated again for the mean values without four-phonon scattering and with one isotope of each element, but is held at 0.18 W/(m K).", "By the fitted force constants, the lowest optical mode at Γ is 32 cm⁻¹, with 60% of its kinetic energy on In, 23% on Sn and 17% on Se; and the lowest mode of the waves that double the cell, at q = (1/2, 1/2, 0), is 30 cm⁻¹, moving the atoms mostly along c, with 47% of its kinetic energy on Sn, 36% on Se and 17% on In. Under 40 cm⁻¹ the fit can be off by tens of cm⁻¹, and can hide a weak instability. A mode can be low because its atoms are heavy, so these shares needn't show which atom is held most loosely.", "At 300 K its phonons are strongly damped. Heat then also shifts their frequencies, which is left out, and can change the value by a third or more.", "A separate calculation of its harmonic spectrum, by frozen waves, found no imaginary mode at its own wavevectors."]}, "run_times": {"this_property": ["Drawing of randomly displaced supercells: 1 s on 4 vCPUs (AMD EPYC).", "r²SCAN+rVV10 single point, 104 runs: from 18 s (56 atoms, 9 k-points) to 2.9 min (70 atoms, 3×3×3 k-mesh) on 16 vCPUs, summing to 1.8 h.", "phono3py and FourPhonon, phonon Boltzmann transport with three-phonon scattering and randomly sampled four-phonon processes, after a fit of force constants to given forces (14 atoms, 686 three-phonon q-points): 3.7 min on 16 vCPUs (AMD EPYC).", "Together these used 29 vCPU-hours."]}}